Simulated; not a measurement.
{"formula": "Cs2CeS2Cl2", "space_group": "I4/mmm", "property": "band gap", "method": {"name": "HSE06, without phonons or spin–orbit coupling, but for the values that name the coupling", "program": "dft", "known_error": "In our three tests on gaps that end in an empty f level, HSE06 without spin–orbit coupling lay 0 to 1.1 eV above the measured optical gap."}, "notes": ["The change that spin–orbit coupling makes to the gap is from HSE06 made self-consistent with it.", "Coordinates of k are in the reciprocal axes of the conventional cell."], "structure": {"cell": {"a": 5.304, "c": 17.392}, "sites": [["Cs", "4e", 0, 0, 0.3585], ["Ce", "2a", 0, 0, 0], ["S", "4c", 0, 0.5, 0], ["Cl", "4e", 0, 0, 0.1589]], "relaxed_in": "r²SCAN+rVV10", "starting_structure": "a calculated one from the Alexandria database"}, "values": {"band_gap_eV": 1.37, "gap_type": "direct", "valence_top_at": "zone-boundary point k = (0.5, 0.5, 0)", "conduction_bottom_at": "zone-boundary point k = (0.5, 0.5, 0)", "least_direct_gap_eV": 1.37, "band_gap_with_spin_orbit_eV": 1.19, "least_direct_gap_with_spin_orbit_eV": 1.19}, "ground_state": {"method": "r²SCAN+rVV10", "program": "dft", "energy_above_hull_meV_per_atom": 79, "band_gap_eV": 0.64, "magnetic_order": "none"}, "run_times": {"this_property": ["HSE06 single point with band energies (7 atoms, 75 k-points, bands at 4 k-points): 63 s on 16 vCPUs (Intel Xeon).", "r²SCAN+SOC single point with band energies (7 atoms, 75 k-points, with a search for the band edges over many further k-points): 8 s on 16 vCPUs (Intel Xeon).", "HSE06+SOC single point with band energies (7 atoms, 75 k-points, bands at 1 k-point): 7.5 min on 16 vCPUs (AMD EPYC).", "r²SCAN single point, 2 runs (7 atoms): 8 s (36 k-points) and 9 s (147 k-points) on 4 vCPUs (Intel Xeon).", "r²SCAN single point with band energies, 2 runs (7 atoms, 100 k-points): 9 s (bands at 8 k-points) and 18 s (bands at 61 k-points) on 4 vCPUs (Intel Xeon).", "Together these used 2.4 vCPU-hours."]}}